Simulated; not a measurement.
{"formula": "V5W5Si6", "space_group": "Cm", "property": "Bader charges", "method": {"name": "r²SCAN, with Bader's analysis of the density", "program": "our DFT code", "known_error": "In our tests on over 100 crystals, our DFT code's and VASP's mean charges of an element differed by 0.01 e in the median, and by about 0.3 e at most, in perchlorates, where our DFT code's match a calculation with all the electrons."}, "notes": ["Sites are numbered by element in the order of the structure's list, and are given only where an element's atoms differ by 0.05 e or more.", "A Bader charge is not an oxidation state: in a salt it's usually smaller, and in an alloy it also counts how the atoms share the space.", "Our own script averages the atoms' charges, and gives any maximum of the density on a bond between two like atoms of a non-metal or metalloid to those atoms.", "Electrons between the atoms, as in an electride, count as an atom's unless the density has a maximum there.", "The values leave out spin–orbit coupling.", "The remaining notes are on the crystal's structure and ground state.", "The crystal lies 41 meV per atom above another structure of this formula, one from Alexandria in space group Amm2."], "values": {"mean_charges_e": {"V": 0.92, "W": 0.08, "Si": -0.84}, "charges_of_unlike_sites_e": {"W1": 0.15, "W2": 0.05, "W3": 0.17, "W4": 0.03, "Si1": -0.83, "Si2": -0.75, "Si3": -0.88, "Si4": -0.82, "Si5": -0.88}, "mean_basin_volumes_Å3": {"V": 10.2, "W": 15.6, "Si": 14.9}}, "structure": {"cell": {"a": 13.353, "b": 4.903, "c": 9.426, "beta": 134.8}, "sites": [["V", "2a", 0, 0, 0], ["V", "2a", 0.0515, 0, 0.5499], ["V", "2a", 0.3495, 0, 0.6961], ["V", "2a", 0.4982, 0, 0.143], ["V", "2a", 0.5507, 0, 0.6965], ["W", "2a", 0.1995, 0, 0.995], ["W", "2a", 0.7007, 0, 0.548], ["W", "2a", 0.8497, 0, 0.1449], ["W", "4b", 0.2754, 0.2499, 0.3477], ["Si", "2a", 0.1068, 0, 0.3489], ["Si", "2a", 0.4464, 0, 0.3501], ["Si", "2a", 0.6003, 0, 0.0045], ["Si", "2a", 0.9455, 0, 0.6859], ["Si", "4b", 0.276, 0.2481, 0.8449]], "relaxed_in": "r²SCAN", "starting_structure": "a calculated one from the Materials Project"}, "ground_state": {"method": "r²SCAN", "program": "our DFT code", "energy_above_hull_meV_per_atom": 41, "magnetic_order": "none"}, "run_times": {"this_property": ["Our DFT code, r²SCAN single point with Bader charges (16 atoms, 450 k-points): 46 s on 16 vCPUs (AMD EPYC)."]}}